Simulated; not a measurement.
{"formula": "YPd3Au4", "space_group": "Immm", "property": "orbital make-up of the electronic states", "method": {"name": "r²SCAN, with Löwdin's projections of the states", "program": "our DFT code", "known_error": "In our tests on 61 crystals, our DFT code and VASP agreed within 0.05 eV on a centre and 1 point on a share nine times in ten, but another choice of orbitals often changes a share by 10 to 60% of itself, and typically moves a centre by 0.1 eV, or by 0.3 for an early metal's d and 0.7 for a metal's p."}, "notes": ["Our DFT code projects the states on free atoms' orbitals, made orthogonal by Löwdin's method, and our own script averages over energy, so counts and shares are approximate.", "A shell's centre is the mean energy of the middle 80% of its filled states, over all its element's atoms, and its marks are the means around their 10% and 90% points. Its count includes its share of the bonds, so a formally empty shell has one too.", "Energies are from the Fermi level, and states are counted down to −12 eV, or −17 for Y 4d. A shell may have gaps between its marks, so its centre is a mean and needn't be a level. Weight in a distant band can pull a mark far out, and the centre too.", "Densities of states are of both spins, and are converged to about 5%, except beside narrow peaks and in dips. Those at the Fermi level are averaged over about 0.1 eV, so beside a steep edge they take in its tail.", "The d shell of Y is wide enough to take in part of the neighbours' states, so its weight in the filled states and at the Fermi level can be too high.", "These states are calculated without spin–orbit coupling, which would split Au 5d."], "caution": "Some of these results are doubtful; see the notes after them.", "structure": {"cell": {"a": 4.001, "b": 4.147, "c": 16.78}, "sites": [["Y", "2a", 0, 0, 0], ["Pd", "2c", 0.5, 0.5, 0], ["Pd", "4j", 0.5, 0, 0.1261], ["Au", "4i", 0, 0, 0.2536], ["Au", "4j", 0.5, 0, 0.3743]], "relaxed_in": "r²SCAN", "starting_structure": "a calculated one from the Alexandria database"}, "values": {"filled_shells": {"Y 4d": {"electrons_per_atom": 2.0, "centre_eV": -3.23, "lower_mark_eV": -5.6, "upper_mark_eV": -0.7}, "Pd 4d": {"electrons_per_atom": 9.4, "centre_eV": -2.61, "lower_mark_eV": -4.7, "upper_mark_eV": -1.3}, "Au 5d": {"electrons_per_atom": 9.7, "centre_eV": -4.29, "lower_mark_eV": -5.9, "upper_mark_eV": -2.1}}, "states_at_the_fermi_level_per_eV_per_atom": 0.35, "mean_states_per_eV_per_atom_in_ranges_from_the_fermi_level": {"−1.5 to 0 eV": 0.66, "−0.3 to 0 eV": 0.42, "0 to 0.3 eV": 0.32, "0 to 1.5 eV": 0.26}, "shares_at_the_fermi_level_percent": {"Pd 4d": 22, "Y 4d": 16, "Au 5d": 15, "the rest": 47}, "states_at_the_fermi_level_per_eV_per_atom_of_its_element": {"Y 4d": 0.44, "Pd 4d": 0.21, "Au 5d": 0.11}}, "ground_state": {"method": "r²SCAN", "program": "our DFT code", "energy_above_hull_meV_per_atom": 18, "magnetic_order": "none"}, "notes_on_the_results": {"notes": ["Within 1.5 eV of the Fermi level the density of states, per eV and atom and averaged over about 0.1 eV, is highest (1.75) at the lower end of that range. Within 1.5 eV of the Fermi level it is lowest (0.20) at −0.60 eV.", "The rest of the states lies in shells that aren't named, such as most elements' outer s, or in no orbital, as between the atoms. At the Fermi level it is so large that the named shells are a poor description. Most metals' empty p shells aren't projected on, so their neighbours' counts and shares take in part of that weight."]}, "run_times": {"this_property": ["Our DFT code, r²SCAN single point with density of states (8 atoms, 9×9×9 k-mesh, 17×17×17 k-mesh for the density of states): 34 s on 16 vCPUs (AMD EPYC)."]}}